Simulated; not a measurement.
{"formula": "C26H27NO4", "space_group": "P1", "property": "electric field gradients and quadrupole couplings", "method": {"name": "r²SCAN+rVV10", "program": "dft", "known_error": "In our tests on 74 crystals, 83 quadrupole couplings of various elements lay typically 10% from the measured ones, and within 25% four times in five, though small ones can be far off."}, "notes": ["The gradients are for atoms at rest. Vzz is the tensor's principal value of largest size. A coupling is the size of eQVzz/h, for the isotope's tabulated quadrupole moment Q (Stone, IAEA, INDC(NDS)-0833, 2021). A site's number counts its element's sites in the structure's order.", "Our tests had no ²H, and no ¹⁴N in a molecule. Where water or a CH₃, NH₃ or NH₄ group turns, a measured coupling is an average, and can be far smaller.", "The remaining notes are on the crystal's structure and ground state.", "In a crystal of molecules, the gap in r²SCAN+rVV10 was typically 35 to 45% narrower than by G₀W₀ in our tests."], "caution": "Some of these results are doubtful; see the notes after them.", "structure": {"cell": {"a": 5.947, "b": 8.987, "c": 10.822, "alpha": 74.53, "beta": 72.79, "gamma": 76.1}, "sites": [["C", "1a", 0, 0, 0], ["C", "1a", -0.0182, 0.047, 0.5137], ["C", "1a", -0.0037, 0.8998, 0.491], ["C", "1a", 0.1027, 0.461, 0.601], ["C", "1a", 0.1071, 0.4812, 0.4584], ["C", "1a", 0.1168, 0.5277, 0.1905], ["C", "1a", 0.2652, 0.5705, 0.3607], ["C", "1a", 0.2682, 0.5975, 0.2284], ["C", "1a", 0.5163, 0.7894, 0.1664], ["C", "1a", 0.5232, 0.7933, 0.7935], ["C", "1a", 0.5839, 0.2218, 1.0013], ["C", "1a", 0.6049, 0.133, 0.4551], ["C", "1a", 0.6152, 0.2265, 0.7631], ["C", "1a", 0.6192, -0.0148, 0.4323], ["C", "1a", 0.6694, 0.5707, 0.6986], ["C", "1a", 0.6746, 0.172, 0.113], ["C", "1a", 0.6999, 0.1617, 0.8882], ["C", "1a", 0.7715, 0.3236, 0.5244], ["C", "1a", 0.7865, 0.165, 0.4955], ["C", "1a", 0.8149, 0.8686, 0.4495], ["C", "1a", 0.8645, 0.425, 0.6923], ["C", "1a", 0.8843, 0.0624, 0.112], ["C", "1a", 0.908, 0.0492, 0.8888], ["C", "1a", 0.9552, 0.4145, 0.422], ["C", "1a", 0.9632, 0.4373, 0.2872], ["C", "1a", 0.984, 0.4937, 0.0144], ["H", "1a", 0.0263, 0.5336, 0.9073], ["H", "1a", 0.0207, 0.3655, 0.0408], ["H", "1a", 0.1203, 0.0716, 0.5478], ["H", "1a", 0.147, 0.5629, 0.6189], ["H", "1a", 0.1599, 0.9116, 0.0009], ["H", "1a", 0.1484, 0.8092, 0.507], ["H", "1a", 0.2385, 0.3612, 0.6288], ["H", "1a", 0.3815, 0.6223, 0.3911], ["H", "1a", 0.3541, 0.7556, 0.8499], ["H", "1a", 0.3833, 0.8612, 0.2309], ["H", "1a", 0.4254, 0.3117, 1.0006], ["H", "1a", 0.4513, 0.2241, 0.4416], ["H", "1a", 0.4465, 0.3103, 0.7829], ["H", "1a", 0.505, 0.8704, 0.699], ["H", "1a", 0.4776, 0.9617, 0.4], ["H", "1a", 0.5851, 0.8507, 0.8508], ["H", "1a", 0.5782, 0.1327, 0.7291], ["H", "1a", 0.5969, 0.8645, 0.075], ["H", "1a", 0.6559, 0.7217, 0.2163], ["H", "1a", 0.583, 0.2211, 0.1997], ["H", "1a", 0.5944, 0.3925, 0.517], ["H", "1a", 0.7946, 0.5355, 0.0551], ["H", "1a", 0.8261, 0.754, 0.431], ["H", "1a", 0.8448, 0.3848, 0.259], ["H", "1a", 0.8898, 0.3837, 0.7927], ["H", "1a", 0.9567, 0.0251, 0.1984], ["H", "1a", 0.9991, 0.003, 0.8004], ["O", "1a", 0.1337, 0.5597, 0.0587], ["O", "1a", 0.4049, 0.6902, 0.1289], ["O", "1a", 0.5019, 0.603, 0.6484], ["O", "1a", 0.7043, 0.6577, 0.7719], ["N", "1a", 0.8023, 0.2977, 0.6586]], "relaxed_in": "r²SCAN+rVV10", "starting_structure": "a measured one from the Crystallography Open Database"}, "values": {"sites": {"C1": {"Vzz_1e21_V_per_m2": 3.16, "asymmetry": 0.05}, "C2": {"Vzz_1e21_V_per_m2": 2.95, "asymmetry": 0.11}, "C3": {"Vzz_1e21_V_per_m2": 3.05, "asymmetry": 0.13}, "C4": {"Vzz_1e21_V_per_m2": 0.88, "asymmetry": 1.0}, "C5": {"Vzz_1e21_V_per_m2": 2.04, "asymmetry": 0.32}, "C6": {"Vzz_1e21_V_per_m2": -2.94, "asymmetry": 0.49}, "C7": {"Vzz_1e21_V_per_m2": 1.67, "asymmetry": 0.16}, "C8": {"Vzz_1e21_V_per_m2": -3.02, "asymmetry": 0.49}, "C9": {"Vzz_1e21_V_per_m2": 4.52, "asymmetry": 0.1}, "C10": {"Vzz_1e21_V_per_m2": 4.93, "asymmetry": 0.03}, "C11": {"Vzz_1e21_V_per_m2": 2.89, "asymmetry": 0.19}, "C12": {"Vzz_1e21_V_per_m2": 2.76, "asymmetry": 0.18}, "C13": {"Vzz_1e21_V_per_m2": 2.16, "asymmetry": 0.48}, "C14": {"Vzz_1e21_V_per_m2": 2.94, "asymmetry": 0.17}, "C15": {"Vzz_1e21_V_per_m2": -3.74, "asymmetry": 0.94}, "C16": {"Vzz_1e21_V_per_m2": 3.06, "asymmetry": 0.13}, "C17": {"Vzz_1e21_V_per_m2": 2.82, "asymmetry": 0.36}, "C18": {"Vzz_1e21_V_per_m2": 1.96, "asymmetry": 0.48}, "C19": {"Vzz_1e21_V_per_m2": 2.79, "asymmetry": 0.4}, "C20": {"Vzz_1e21_V_per_m2": 2.99, "asymmetry": 0.06}, "C21": {"Vzz_1e21_V_per_m2": 1.82, "asymmetry": 0.76}, "C22": {"Vzz_1e21_V_per_m2": 3.03, "asymmetry": 0.09}, "C23": {"Vzz_1e21_V_per_m2": 2.84, "asymmetry": 0.17}, "C24": {"Vzz_1e21_V_per_m2": 1.87, "asymmetry": 0.66}, "C25": {"Vzz_1e21_V_per_m2": 1.67, "asymmetry": 0.17}, "C26": {"Vzz_1e21_V_per_m2": 4.55, "asymmetry": 0.06}, "H1": {"Vzz_1e21_V_per_m2": 2.76, "asymmetry": 0.1, "isotope": "2H", "quadrupole_coupling_size_MHz": 0.191, "highest_NQR_line_MHz": 0.148}, "H2": {"Vzz_1e21_V_per_m2": 2.65, "asymmetry": 0.08, "isotope": "2H", "quadrupole_coupling_size_MHz": 0.183, "highest_NQR_line_MHz": 0.141}, "H3": {"Vzz_1e21_V_per_m2": 2.87, "asymmetry": 0.05, "isotope": "2H", "quadrupole_coupling_size_MHz": 0.198, "highest_NQR_line_MHz": 0.151}, "H4": {"Vzz_1e21_V_per_m2": 2.73, "asymmetry": 0.05, "isotope": "2H", "quadrupole_coupling_size_MHz": 0.189, "highest_NQR_line_MHz": 0.144}, "H5": {"Vzz_1e21_V_per_m2": 2.84, "asymmetry": 0.07, "isotope": "2H", "quadrupole_coupling_size_MHz": 0.197, "highest_NQR_line_MHz": 0.151}, "H6": {"Vzz_1e21_V_per_m2": 2.87, "asymmetry": 0.05, "isotope": "2H", "quadrupole_coupling_size_MHz": 0.199, "highest_NQR_line_MHz": 0.152}, "H7": {"Vzz_1e21_V_per_m2": 2.73, "asymmetry": 0.04, "isotope": "2H", "quadrupole_coupling_size_MHz": 0.188, "highest_NQR_line_MHz": 0.143}, "H8": {"Vzz_1e21_V_per_m2": 2.88, "asymmetry": 0.09, "isotope": "2H", "quadrupole_coupling_size_MHz": 0.199, "highest_NQR_line_MHz": 0.154}, "H9": {"Vzz_1e21_V_per_m2": 2.72, "asymmetry": 0.11, "isotope": "2H", "quadrupole_coupling_size_MHz": 0.188, "highest_NQR_line_MHz": 0.146}, "H10": {"Vzz_1e21_V_per_m2": 2.69, "asymmetry": 0.08, "isotope": "2H", "quadrupole_coupling_size_MHz": 0.186, "highest_NQR_line_MHz": 0.143}, "H11": {"Vzz_1e21_V_per_m2": 2.87, "asymmetry": 0.07, "isotope": "2H", "quadrupole_coupling_size_MHz": 0.199, "highest_NQR_line_MHz": 0.152}, "H12": {"Vzz_1e21_V_per_m2": 2.79, "asymmetry": 0.06, "isotope": "2H", "quadrupole_coupling_size_MHz": 0.193, "highest_NQR_line_MHz": 0.148}, "H13": {"Vzz_1e21_V_per_m2": 2.57, "asymmetry": 0.03, "isotope": "2H", "quadrupole_coupling_size_MHz": 0.178, "highest_NQR_line_MHz": 0.134}, "H14": {"Vzz_1e21_V_per_m2": 2.72, "asymmetry": 0.09, "isotope": "2H", "quadrupole_coupling_size_MHz": 0.188, "highest_NQR_line_MHz": 0.145}, "H15": {"Vzz_1e21_V_per_m2": 2.9, "asymmetry": 0.06, "isotope": "2H", "quadrupole_coupling_size_MHz": 0.2, "highest_NQR_line_MHz": 0.153}, "H16": {"Vzz_1e21_V_per_m2": 2.8, "asymmetry": 0.09, "isotope": "2H", "quadrupole_coupling_size_MHz": 0.194, "highest_NQR_line_MHz": 0.15}, "H17": {"Vzz_1e21_V_per_m2": 2.69, "asymmetry": 0.05, "isotope": "2H", "quadrupole_coupling_size_MHz": 0.186, "highest_NQR_line_MHz": 0.142}, "H18": {"Vzz_1e21_V_per_m2": 2.77, "asymmetry": 0.09, "isotope": "2H", "quadrupole_coupling_size_MHz": 0.191, "highest_NQR_line_MHz": 0.148}, "H19": {"Vzz_1e21_V_per_m2": 2.65, "asymmetry": 0.08, "isotope": "2H", "quadrupole_coupling_size_MHz": 0.183, "highest_NQR_line_MHz": 0.141}, "H20": {"Vzz_1e21_V_per_m2": 2.88, "asymmetry": 0.05, "isotope": "2H", "quadrupole_coupling_size_MHz": 0.199, "highest_NQR_line_MHz": 0.152}, "H21": {"Vzz_1e21_V_per_m2": 2.57, "asymmetry": 0.02, "isotope": "2H", "quadrupole_coupling_size_MHz": 0.178, "highest_NQR_line_MHz": 0.134}, "H22": {"Vzz_1e21_V_per_m2": 2.64, "asymmetry": 0.09, "isotope": "2H", "quadrupole_coupling_size_MHz": 0.182, "highest_NQR_line_MHz": 0.141}, "H23": {"Vzz_1e21_V_per_m2": 2.86, "asymmetry": 0.06, "isotope": "2H", "quadrupole_coupling_size_MHz": 0.198, "highest_NQR_line_MHz": 0.151}, "H24": {"Vzz_1e21_V_per_m2": 2.88, "asymmetry": 0.1, "isotope": "2H", "quadrupole_coupling_size_MHz": 0.199, "highest_NQR_line_MHz": 0.154}, "H25": {"Vzz_1e21_V_per_m2": 2.62, "asymmetry": 0.04, "isotope": "2H", "quadrupole_coupling_size_MHz": 0.181, "highest_NQR_line_MHz": 0.138}, "H26": {"Vzz_1e21_V_per_m2": 2.88, "asymmetry": 0.06, "isotope": "2H", "quadrupole_coupling_size_MHz": 0.199, "highest_NQR_line_MHz": 0.152}, "H27": {"Vzz_1e21_V_per_m2": 2.87, "asymmetry": 0.06, "isotope": "2H", "quadrupole_coupling_size_MHz": 0.198, "highest_NQR_line_MHz": 0.152}, "O1": {"Vzz_1e21_V_per_m2": 17.6, "asymmetry": 0.67, "isotope": "17O", "quadrupole_coupling_size_MHz": 10.9, "highest_NQR_line_MHz": 3.05}, "O2": {"Vzz_1e21_V_per_m2": 17.6, "asymmetry": 0.71, "isotope": "17O", "quadrupole_coupling_size_MHz": 10.9, "highest_NQR_line_MHz": 3.03}, "O3": {"Vzz_1e21_V_per_m2": -14.9, "asymmetry": 0.05, "isotope": "17O", "quadrupole_coupling_size_MHz": 9.23, "highest_NQR_line_MHz": 2.77}, "O4": {"Vzz_1e21_V_per_m2": 15.6, "asymmetry": 0.37, "isotope": "17O", "quadrupole_coupling_size_MHz": 9.67, "highest_NQR_line_MHz": 2.83}, "N": {"Vzz_1e21_V_per_m2": -12.4, "asymmetry": 0.02, "Vzz_axis": "at 77° to its shortest bond (to C)", "isotope": "14N", "quadrupole_coupling_size_MHz": 6.15, "highest_NQR_line_MHz": 4.65}}}, "ground_state": {"method": "r²SCAN+rVV10", "program": "dft", "energy_above_hull_meV_per_atom": 193, "magnetic_order": "none"}, "notes_on_the_results": {"notes": ["By Löwdin's projections, N's p orbital along the axis of Vzz holds 1.72 electrons, and the two across it 1.12 each on average. These counts move charge from anions to cations, so they compare only between sites with like neighbours, and to about 0.03 electron. In our tests such counts followed large changes of a gradient, but not always those of about 10%.", "Where the asymmetry is near 1, Vzz's sign and axis say little.", "The remaining notes are on the crystal's structure and ground state.", "Its volume ends 6% smaller than in the measured structure from which it began. The calculation leaves out thermal and zero-point expansion."]}, "run_times": {"this_property": ["r²SCAN+rVV10 single point with electric field gradients (58 atoms, 84 k-points): 36 s on 16 vCPUs (AMD EPYC).", "r²SCAN+rVV10 single point (58 atoms, 84 k-points): 53 s on 16 vCPUs (AMD EPYC).", "Together these used 24 vCPU-minutes."]}}